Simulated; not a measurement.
{"formula": "Bi2Se2S", "space_group": "Pnma", "property": "point defect", "of": {"defect": "Se vacancy", "site": ["Se", "4c", 0.2217, 0.25, 0.2994]}, "method": {"name": "HSE06 supercell at one k-point, with the atoms held where r²SCAN+rVV10 left them after a search in PBEsol, and corrected for its size", "program": "VASP 6.6.1, with our DFT code for the band gap and the permittivities, and pydefect 0.10.1 for the correction", "known_error": "Seven anion vacancies' levels were 0.5 eV from measured ones on average."}, "notes": ["Charges from +2 to 0 were calculated, in a supercell of 60 atoms whose images lie 11.4 Å apart. There, at one mean-value k-point, away from Γ, VASP relaxed seven defect structures with PBEsol, and then, with r²SCAN+rVV10, the best at each charge that the defect held. A relaxation stops, often at its first step in the second functional, once it is predicted to gain under 4 meV more in the first or 8 meV in the second, and that gain is counted. One that runs out of steps may have up to 50 meV left. The size correction (after Kumagai and Oba) uses a static permittivity of 21 to 110 by axis. Of two sites it is on the one that is lowest at a charge of +2, by 0.43 eV in PBEsol. Its other charges were started only there, and on another site its levels may differ.", "The remaining notes are on the crystal's structure and ground state.", "Without spin–orbit coupling, the gap in r²SCAN+rVV10 of a compound of Pb, Bi or Po can be far wider than the real one, as it is in PbTe and Bi₂Te₃.", "With spin–orbit coupling a gap in r²SCAN+rVV10 is usually too narrow, so it needn't be nearer the real one than the gap without."], "caution": "Some of these results are doubtful; see the notes after them.", "structure": {"cell": {"a": 11.651, "b": 4.084, "c": 11.366}, "sites": [["Bi", "4c", 0.0131, 0.25, 0.1656], ["Bi", "4c", 0.3387, 0.25, 0.9627], ["Se", "4c", 0.0526, 0.25, 0.6337], ["Se", "4c", 0.2217, 0.25, 0.2994], ["S", "4c", 0.3815, 0.25, 0.5546]], "relaxed_in": "r²SCAN+rVV10", "starting_structure": "a calculated one from the Materials Project"}, "values": {"host_band_gap_eV": 1.54, "stable_charges": [2, 0], "further_charges_may_be_stable": true, "transition_levels": [{"charges": "+2/0", "above_valence_band_eV": 1.39, "below_conduction_band_eV": 0.15}]}, "ground_state": {"method": "r²SCAN+rVV10", "program": "our DFT code", "energy_above_hull_meV_per_atom": 9, "magnetic_order": "none"}, "notes_on_the_results": {"notes": ["VASP then ran HSE06 on two of the defect's structures and on the perfect cell, with the atoms held. Those are the states that were stable in r²SCAN or might become so, and the hybrid hasn't tested any other charge. The valence-band top is the perfect cell's highest level, moved by r²SCAN's step from its k-point to the true top, and the gap of 1.5 eV is HSE06's by our DFT code. These values leave out spin–orbit coupling, which narrows the ground state's gap by 0.47 eV.", "As the Fermi level rises through the gap, the defect's charge seems to go from +2 to 0. (+2/0) lies 1.39 eV above the valence-band top and 0.15 eV below the conduction-band bottom. It takes more than one electron at once (negative U), and there the charge +1 lies 0.14 eV higher by a hydrogen-like estimate. No negative state was found to be stable in the gap.", "Counting from the valence-band top, the study from r²SCAN+rVV10's energies, in the same gap, has (+2/0) at 1.29 eV.", "At a charge of +2, its 4 nearest Bi (at first 2.85 to 3.42 Å away) move by 0.1 to 0.4 Å outwards, and its nearest S (at first 3.45 Å away) moves about 0.15 Å inwards. At a charge of 0, its 4 nearest Bi (at first 2.85 to 3.42 Å away) move by up to 0.3 Å outwards and 0.4 Å inwards, and its nearest S (at first 3.45 Å away) moves about 0.05 Å inwards.", "No run was made at a negative charge, since the search stops where PBEsol shows no level of the defect's own for more electrons, so such a state isn't ruled out.", "The study in r²SCAN has these doubts, which the hybrid hasn't tested. With the Fermi level at the conduction-band bottom, S on Se's site and a distant vacancy of S together cost 0.8 eV less, so there this vacancy may turn into such a pair. A separate search, for the crystal's doping limits, found this defect lower, with a formation energy at the valence-band top of 4.15 eV at a charge of −2, though perhaps on another site. So a stable charge or a level may be missing or wrong here.", "The remaining notes are on the crystal's structure and ground state.", "The crystal lies 9 meV per atom above another structure of this formula, one built by analogy with a form of Bi₂Te₂S, in space group R-3m.", "The ground state's band edges weren't searched for again with spin–orbit coupling, so its gap with that may be too wide."]}, "run_times": {"this_property": ["Our DFT code, r²SCAN single point, 2 runs (20 atoms): 18 s (20 k-points) and 24 s (84 k-points) on 4 vCPUs.", "Our DFT code, r²SCAN single point with band energies, 3 runs (20 atoms, 20 k-points): from 26 s (bands at 24 k-points) to 33 s (bands at 18 k-points) on 4 vCPUs (Intel Xeon), summing to 91 s.", "Our DFT code, HSE06 single point with band energies (20 atoms, 32 k-points, bands at 4 k-points): 3.4 min on 32 vCPUs (AMD EPYC).", "Our DFT code, r²SCAN single point with band energies (20 atoms, 63 k-points, bands at 4 k-points): 36 s on 4 vCPUs (AMD EPYC).", "Our DFT code, r²SCAN DFPT Γ-point phonons, permittivity and Born charges with their ground state (20 atoms, 40 k-points, further k-points of its own for the field's response): 3.8 min on 16 vCPUs (AMD EPYC).", "pydefect, finite-size charge corrections, 7 runs: 2 to 4 s each on 4 vCPUs (AMD EPYC), summing to 19 s.", "Its runs, timed or not, include those on the perfect crystal, and the semilocal search for the defect's structures."]}}